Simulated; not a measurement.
{"formula": "BaSr2S3", "space_group": "Immm", "property": "band gap under pressure", "method": {"name": "r²SCAN+rVV10, from cells of slightly less and more volume with the shape and atoms relaxed, at 0 K", "program": "dft", "known_error": "In our tests of r²SCAN on nine mostly stiff crystals without moments, the gap's dE/d ln V was on average 1.0 eV from the measured one and its dE/dP 7 meV per GPa, though a soft crystal's error per GPa can be many times that."}, "notes": ["The remaining notes are on the crystal's structure and ground state.", "The gap in r²SCAN+rVV10 is typically 20 to 30% too narrow, by our tests."], "caution": "The crystal's structure or ground state is in some doubt; see the notes after the results.", "values": {"gap_slope_with_pressure_meV_per_GPa": -36.9, "gap_slope_with_log_volume_eV": 1.89, "least_direct_gap_slope_with_log_volume_eV": 2.52, "hydrostatic_bulk_modulus_GPa": 51.2}, "structure": {"cell": {"a": 4.332, "b": 6.165, "c": 13.056}, "sites": [["Ba", "2a", 0, 0, 0], ["Sr", "4i", 0, 0, 0.3335], ["S", "2d", 0.5, 0, 0.5], ["S", "4j", 0.5, 0, 0.1751]], "relaxed_in": "r²SCAN+rVV10", "starting_structure": "a calculated one from the Alexandria database"}, "ground_state": {"method": "r²SCAN+rVV10", "program": "dft", "energy_above_hull_meV_per_atom": 19, "band_gap_eV": 2.68, "magnetic_order": "none"}, "notes_on_the_results": {"notes": ["With 2% less and more volume (steps of 0.02 in ln V), and the shape and atoms relaxed, the pressure changes by +1.07 and −0.98 GPa, which is a bulk modulus of 51.2 GPa. Each 1% of volume changes a by 0.34%, b by 0.34% and c by 0.32%.", "The r²SCAN+rVV10 gap changes by −39 meV when squeezed and by +36 meV when stretched, so dE/d ln V is 1.89 eV and dE/dP is −36.9 meV per GPa.", "The least direct gap changes by −52 meV when squeezed and by +48 meV when stretched, so its dE/d ln V is 2.52 eV and its dE/dP is −49.3 meV per GPa.", "The remaining notes are on the crystal's structure and ground state.", "Another structure of this formula, one from OQMD in space group P-3m1, lies 7 meV per atom below the crystal."]}, "run_times": {"this_property": ["r²SCAN+rVV10 relaxation in a fixed cell, 6 runs (6 atoms, 240 k-points): from 5 s (1 step) to 13 s (3 steps) on 16 vCPUs (Intel Xeon), summing to 53 s.", "r²SCAN+rVV10 single point with band energies, 3 runs (6 atoms, 48 k-points, bands at 46 k-points): 10 to 12 s each on 4 vCPUs (Intel Xeon), summing to 33 s.", "Together these used 16 vCPU-minutes."]}}